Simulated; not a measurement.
{"formula": "KYCuBr5", "space_group": "C2/c", "property": "band gap", "method": {"name": "HSE06, without phonons or spin–orbit coupling, but for the values that name the coupling", "program": "dft", "known_error": "In our tests on 80 compounds of Cu or Ag, HSE06 missed the measured gap by 0.35 eV on average, and was usually too narrow."}, "notes": ["The remaining notes are on the crystal's structure and ground state.", "r²SCAN binds monovalent Cu in halides too weakly against divalent Cu and the metal, by 0.3 to 0.5 eV for each Cu atom in our tests against measurement. So it makes the real CuCl, CuBr and CuI unstable, and halides with less Cu too stable."], "values": {"band_gap_eV": 3.63, "gap_type": "direct", "valence_top_at": "Γ", "conduction_bottom_at": "Γ", "least_direct_gap_eV": 3.63, "band_gap_with_spin_orbit_eV": 3.61}, "structure": {"cell": {"a": 8.933, "b": 12.011, "c": 10.123, "beta": 111.55}, "sites": [["K", "4e", 0, 0.3686, 0.25], ["Y", "4a", 0, 0, 0], ["Cu", "4e", 0, 0.6855, 0.25], ["Br", "4e", 0, 0.0962, 0.25], ["Br", "8f", 0.1287, 0.2027, 0.6226], ["Br", "8f", 0.1871, 0.423, 0.9484]], "relaxed_in": "r²SCAN+rVV10", "starting_structure": "a calculated one from the Alexandria database"}, "ground_state": {"method": "r²SCAN+rVV10", "program": "dft", "energy_above_hull_meV_per_atom": 52, "band_gap_eV": 2.3, "magnetic_order": "none"}, "notes_on_the_results": {"notes": ["The gap with spin–orbit coupling is HSE06's, less the 0.02 eV that the coupling takes from the gap in r²SCAN on this structure."]}, "run_times": {"this_property": ["HSE06 single point with band energies (16 atoms, 3×3×3 k-mesh, bands at 6 k-points): 33 s on 32 vCPUs (Intel Xeon).", "r²SCAN single point (16 atoms, 3×3×3 k-mesh): 21 s on 4 vCPUs (Intel Xeon).", "r²SCAN single point (16 atoms, 84 k-points): 13 s on 16 vCPUs (Intel Xeon).", "r²SCAN single point with band energies, 2 runs (16 atoms, 3×3×3 k-mesh): 12 s (bands at 31 k-points) and 19 s (bands at 55 k-points) on 16 vCPUs (Intel Xeon).", "r²SCAN+SOC single point with band energies (16 atoms, 3×3×3 k-mesh, with a search for the band edges over many further k-points): 33 s on 16 vCPUs (Intel Xeon).", "Together these used 40 vCPU-minutes.", "Of these, the runs added for a study of the band edges with spin–orbit coupling (methods run: r²SCAN, r²SCAN+SOC) used 22 vCPU-minutes.", "A calculation may also rest on runs that weren't added for it."]}}